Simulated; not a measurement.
{"formula": "FrRbSnO3", "space_group": "C2/c", "property": "spin–orbit splittings at the band edges", "method": {"name": "r²SCAN with spin–orbit coupling", "program": "dft", "known_error": "In our tests on 11 semiconductors with no atom heavier than tellurium, r²SCAN's split-off energies were typically 5% under the measured ones (in Carrier and Wei, arXiv:cond-mat/0403409), while its gaps are usually too narrow, and its spin splittings have had only one test against measurement (Sakano et al., arXiv:1205.3005)."}, "notes": ["The bands, and so the gap, were made self-consistent with spin–orbit coupling, with no atom moved.", "The crystal has an inversion, which with time reversal keeps every level twofold, so no band's spins are split.", "Coordinates of k are in the reciprocal axes of the conventional cell.", "The remaining notes are on the crystal's structure and ground state.", "Nearly all the compounds of Fr from which the hull is built are copies of like elements' compounds, so a missing competing phase is likelier than usual.", "The gap of an oxide of Zn, Cd, In or tetravalent Sn in r²SCAN is often half the real one."], "structure": {"cell": {"a": 6.684, "b": 13.054, "c": 5.913, "beta": 98.31}, "sites": [["Fr", "4e", 0, 0.2515, 0.25], ["Rb", "4e", 0, 0.5884, 0.25], ["Sn", "4e", 0, 0.9517, 0.25], ["O", "4e", 0, 0.8026, 0.25], ["O", "8f", 0.1913, 0.027, 0.4944]], "relaxed_in": "r²SCAN", "starting_structure": "a guess, made by putting other elements into another crystal's structure, with its cell estimated from like compounds, by learned potentials and a fit to DFT's volumes"}, "values": {"r²SCAN_gap_without_the_coupling_eV": 2.49, "r²SCAN_gap_with_the_coupling_eV": 2.46, "valence_top_at": "near k = (0, 0.71, 0)", "conduction_bottom_at": "Γ", "valence_spin_splitting_meV": 0, "valence_spin_splitting_coefficient_α_eV_Å": 0, "conduction_spin_splitting_meV": 0, "conduction_spin_splitting_coefficient_α_eV_Å": 0}, "ground_state": {"method": "r²SCAN", "program": "dft", "energy_above_hull_meV_per_atom": 2, "magnetic_order": "none"}, "notes_on_the_results": {"notes": ["Without the coupling, neither edge is a threefold level that lies clear of the other bands, so no split-off energy is given."]}, "run_times": {"this_property": ["r²SCAN+SOC single point with band energies (12 atoms, 36 k-points, with a search for the band edges over many further k-points): 4.8 min on 16 vCPUs (Intel Xeon)."]}}